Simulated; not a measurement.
{"property": "XPS core-level shifts at a defect", "host": "cubic BN", "formula": "BN", "space_group": "F-43m", "defect": "C on a site of B next to O on a site of N", "symbol": "C_B–O_N(0)", "charge": 0, "series": ["Core-level shifts of O in cubic BN", "Core-level shifts of C in cubic BN", "Core-level shifts of the host's atoms around a guest on a site of B next to O on a site of N in cubic BN"], "method": "Every value is calculated by DFT, and not measured, in the plane-wave PAW program VASP 6.6.1. The cell has 216 sites, on a lattice from r²SCAN in our DFT code, with one mean-value k-point, a cutoff of 410 eV and the PAW files B_GW, C, N and O. The start is the lowest state of this charge in an earlier search of many sites, shapes and spins, in r²SCAN and HSE06. Its relaxation is in the meta-GGA r²SCAN, as a closed shell. That state's bonds, charges and core levels are used to choose at most three atoms, within 5.5 Å of the defect. On that structure, r²SCAN, the screened hybrid HSE06 and the GGA PBEsol give each one's binding energy as the difference of two total energies (ΔSCF), without and with a whole core hole. Its electron leaves the cell, the valence electrons relax, and the atoms and the other core electrons are held. The hole has no spin, and there is no spin–orbit coupling. Such an energy holds a constant of the PAW file, so only its shift is given, from a reference in the same supercell. Our own code aligns each cell with the perfect one by its far atoms' core levels, and takes out the potential of a charged defect's images, as Kumagai and Oba's point charges (Phys. Rev. B 89, 195205) in the crystal's calculated static permittivity. Bader charges are from critic2, with the smooth valence density summed in the whole density's basins, so they can differ from all-electron ones. The warm-ups start from neutral atoms' density, which in a charged cell draws a harmless warning from VASP's mixer (BRMIX).", "definitions": "A positive shift is to a higher binding energy. It's that between two peaks of one sample, with one Fermi level, in the limit of few defects. A defect that moves the Fermi level also moves all the peaks together, which isn't counted. A charged defect's own potential is counted, with no screening by free carriers or by a nearby defect of the other sign. The initial-state part is from the Kohn–Sham core level in the ground state, and the screening part is the rest, which is negative where the electrons screen the hole better than at the reference. The final state is the one that an SCF with a closed shell reached, and there are no satellites, widths or intensities. Few atoms lie beside a dilute defect, so a shift doesn't show that its peak could be seen. A small v is a vacancy.", "lab_check": "This method missed its lab check, whose mark was a mean miss of 25%. On 36 shifts of a host's atom with one or two known bonds changed, r²SCAN's mean miss was 0.63 eV, or 56% of the measured shifts' mean size (59% in HSE06 and 52% in PBEsol). Of the 34 that were measured at 0.3 eV or more, it gave 33 the right sign and 1 almost no shift, but it gave the smaller shift of Si–H in silicon the wrong sign. All are lines of O, C, Si, Ge or As, so no metal's line was checked, and none was measured at a lone defect in a bulk crystal. They are of the same bond at a surface, at an interface or in a film, where its strain, screening and charge differ. Our shift was too large in 13 of the 14 where our defect was charged (mostly O–H), and too small in 15 of the 22 where it was neutral. On 6 shifts between two forms of a guest, mostly in heavily doped or implanted samples, r²SCAN's mean miss was 2.55 eV (89%), with every sign right. Most of that miss is from two shifts in SiO₂ between forms of opposite charge, which it made about 2.5 times too large.", "known_error": "In our tests in r²SCAN, a cell about twice as large moved 35 shifts at 16 charged defects by a mean 0.02 eV (1.5% of their mean size) and at most 0.08, and 12 shifts at 6 neutral ones by a mean 0.04 eV (6%) and at most 0.15, at a deep defect in silicon. A cutoff of 600 eV with harder PAW files for the light elements moved 20 shifts by a mean 0.01 eV (0.7%). Like atoms' core levels in the perfect cells differ by up to 0.04 eV, and mostly by under 0.01, so a shift of under 0.1 eV means little. Searching 61 defects again, with three times the random moves, found a lower state at 7 of their 183 stable charges (4%).", "lines": [{"line": "O 1s", "atom": "O1", "which": "the defect's own O", "neighbours_in_r²SCAN": "3 B at 1.51 Å", "Bader_charge_in_r²SCAN_e": -1.6, "against": "the line of O_N(+1) in the same crystal", "shift_eV": {"r²SCAN": -2.12, "HSE06": -2.19, "PBEsol": -2.1}, "agreement_between_methods": "The three methods agree on the sign. They span 0.09 eV, or 4% of their mean size.", "parts_in_r²SCAN_eV": {"initial_state": -2.58, "screening": 0.46}, "alignment_and_images_included_in_r²SCAN_eV": -0.52, "reference_sites_in_r²SCAN": [{"neighbours": "4 B at 1.65 Å", "Bader_charge_e": -1.56}]}, {"line": "C 1s", "atom": "C2", "which": "the defect's own C", "neighbours_in_r²SCAN": "3 N at 1.46 to 1.47 Å", "Bader_charge_in_r²SCAN_e": 0.75, "against": "the line of C_N(-1) in the same crystal", "shift_eV": {"r²SCAN": 3.78, "HSE06": 3.74, "PBEsol": 3.81}, "agreement_between_methods": "The three methods agree on the sign. They span 0.07 eV, or 2% of their mean size.", "parts_in_r²SCAN_eV": {"initial_state": 4.42, "screening": -0.64}, "alignment_and_images_included_in_r²SCAN_eV": 0.53, "reference_sites_in_r²SCAN": [{"neighbours": "4 B at 1.55 Å", "Bader_charge_e": -2.47}]}, {"line": "N 1s", "atom": "N4", "which": "the N whose bonds the defect changes most, or one of several such, which is on or near a site of its own, 1.5 Å from the nearest part of the defect", "neighbours_in_r²SCAN": "1 C at 1.46 Å and 3 B at 1.54 to 1.58 Å", "Bader_charge_in_r²SCAN_e": -1.92, "against": "the line of N in the perfect crystal", "shift_eV": {"r²SCAN": 0.71, "HSE06": 0.68, "PBEsol": 0.75}, "agreement_between_methods": "The three methods agree on the sign. They span 0.07 eV, or 10% of their mean size.", "parts_in_r²SCAN_eV": {"initial_state": 0.77, "screening": -0.06}, "alignment_and_images_included_in_r²SCAN_eV": 0.0, "reference_sites_in_r²SCAN": [{"neighbours": "4 B at 1.56 Å", "Bader_charge_e": -2.19}]}], "structure_in_r²SCAN": {"shape": "One O lies 0.32 Å from a 4-fold site of N, with 3 B at 1.51 Å. One C lies 0.40 Å from a 4-fold site of B, with 3 N at 1.46 to 1.47 Å. Those two atoms are 2.28 Å apart.", "largest_force_eV_per_Å": 0.03, "triplet_above_the_closed_shell_at_this_structure_and_k_point_eV": 1.91, "nearest_and_most_shifted_atoms": {"columns": "atom, x, y and z (Å from the defect's middle), Bader charge (e), and initial-state shift (eV; B 1s, C 1s, N 1s and O 1s) from its own site in the perfect crystal, or for one of the defect's own atoms from its reference", "rows": ["O1 -0.658 0.657 -0.656 -1.60 -2.58", "C2 0.659 -0.657 0.657 +0.75 +4.42", "N3 1.359 -1.359 -0.421 -1.92 +0.77", "N4 1.359 0.421 1.359 -1.92 +0.77", "N5 -0.421 -1.359 1.359 -1.92 +0.77", "B6 -1.418 -0.397 -1.418 +2.24 +0.55", "B7 -1.419 1.418 0.397 +2.24 +0.55", "B8 0.397 1.418 -1.418 +2.24 +0.56", "B9 2.255 -2.255 0.447 +2.20 -0.20", "B10 2.255 -0.447 2.255 +2.20 -0.20", "B11 0.447 -2.254 2.255 +2.20 -0.19", "N12 -2.314 0.485 -2.313 -2.20 -0.01", "N13 -2.314 2.314 -0.485 -2.20 -0.01", "N14 -0.485 2.313 -2.313 -2.20 -0.01", "N15 -2.261 0.478 1.304 -2.20 +0.17", "N16 -2.261 -1.304 -0.478 -2.20 +0.17"]}, "references": {"C_N(-1)": "One C lies on a 4-fold site of N, with 4 B at 1.55 Å.", "O_N(+1)": "One O lies on a 4-fold site of N, with 4 B at 1.65 Å."}, "primitive_cell_Å": ["1.8049 -1.8049 0.0000", "-1.8049 0.0000 -1.8049", "1.8049 1.8049 0.0000"], "supercell_matrix": [[-3, 0, 3], [-3, 0, -3], [-3, -6, -3]], "nearest_image_Å": 10.8}, "run_times": ["r²SCAN relaxation in VASP, with core levels and a triplet's single point, 3 runs (216 atoms): 316 to 377 s each on 16 vCPUs (AMD EPYC).", "r²SCAN relaxation of the perfect cell in VASP, with core levels (216 atoms): 154 s on 16 vCPUs (AMD EPYC).", "r²SCAN single point in VASP, and its Bader charges in critic2, 4 runs (216 atoms): 117 to 168 s each on 16 vCPUs (AMD EPYC, Intel Xeon).", "r²SCAN single points without a core hole and with each, in VASP, from a semilocal warm-up, 4 runs (216 atoms): 273 to 419 s each on 16 vCPUs (AMD EPYC).", "HSE06 single point without a core hole, in VASP, from a semilocal warm-up, 4 runs (216 atoms): 381 to 555 s each on 16 vCPUs (AMD EPYC, Intel Xeon).", "HSE06 single point with a core hole, in VASP, from a semilocal warm-up, 6 runs (216 atoms): 319 to 1,657 s each on 16 vCPUs (AMD EPYC, Intel Xeon).", "PBEsol single points without a core hole and with each, in VASP, from a semilocal warm-up, 4 runs (216 atoms): 101 to 244 s each on 16 vCPUs (AMD EPYC, Intel Xeon).", "PBEsol single point without a core hole, in VASP, from a semilocal warm-up (216 atoms): 150 s on 16 vCPUs (AMD EPYC)."]}